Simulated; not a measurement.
{"material": "amorphous SiO₂/largely crystalline HfO₂ with an oxide layer of 75% W and 25% Yb", "family": "dipole layers between amorphous silica and largely crystalline hafnia", "design": {"dopant": "W", "codopant": "Yb", "share": 25}, "added_cations_1e14_per_cm2": {"W": 5.44, "Yb": 1.81}, "method": "Learned potentials made this structure. NEP89 quenched the two films, and PET-MAD relaxed them, and then, with every mass set to 25 u, melted the middle of the stack at 5000 K, held it at 3200 K for 4.5 ps, cooled it to 1400 K in 9 ps and then to 100 K, and relaxed it. r²SCAN in VASP at 420 eV (PAW, Γ point, dipole correction) then relaxed it for up to 12 steps, towards 0.12 eV/Å. Atoms tagged 0 stayed where the potentials put them, and those tagged 2 moved as one body. A threshold shift is the vacuum step of a blank, which is the same stack with a layer of HfO₂, less this stack's. The learned potential is poor for open 4f shells, so it melted Lu in place of Yb, and only the DFT relaxation tells the two apart. There Yb is trivalent, with its 4f electrons held in the core, so their levels are left out of the gap. Our DFT code has no PAW file of Eu, Gd or Yb with 4f in the core, so VASP calculated these cells. The undoped ones are our DFT code's.", "check_against_measurements": "This method missed its check: for six elements, differences between mean shifts were 0.32 V off, where 0.25 was allowed and predicting no change gives 0.44. That supports a large change's direction, and not its size. The other quantities are unchecked. No measured shift was compared for W. No measured shift was compared for Yb.", "limits": "There is no silicon channel, gate metal or fixed charge, and the layer was put at the interface by hand. The potentials have no explicit long-range electrostatics. PET-MAD's energies favour large dipoles more than r²SCAN's do, so it probably exaggerates differences between layers. The slab's free faces can set its gap. The melt's height is fixed by an assumed volume for each oxide, which the added thickness mostly repeats.", "note": "This is one small glass. Its step scatters from glass to glass by 0.6 to 1.2 V, depending on the layer, so only the mean of many is a prediction. A state's shares are of its weight inside VASP's PAW spheres, and another division would give other shares.", "zero_of_the_shifts": "The blank only adds HfO₂ to HfO₂, which should shift nothing, yet its vacuum step lies 0.26 ± 0.05 V from that of the stack with no layer, for an unknown cause. So the zero of these shifts is unsure by about that much, and those from the blank were mostly more negative than the measured ones. This layer's mean shift is negative from the blank and positive from the stack with no layer, so the calculation doesn't show which way it moves a threshold.", "threshold_shift_of_all_cells_V": {"mean": -0.183, "standard_error": 0.09, "cells": 126, "mean_from_the_stack_with_no_layer": 0.083}, "r2SCAN": {"vacuum_step_hafnia_less_silica_eV": -2.382, "slab_gap_eV": 2.111, "highest_filled_state_shares": {"O": 0.93, "Si": 0.01, "Hf": 0.0, "W": 0.0, "Yb": 0.06}, "lowest_empty_state_shares": {"O": 0.21, "Si": 0.0, "Hf": 0.07, "W": 0.71, "Yb": 0.01}, "threshold_shift_V": 0.793, "largest_force_left_eV_per_angstrom": 0.312, "dopants": {"W": {"effective_coordination_number": 4.45, "oxygen_bond_angstrom": 1.839, "share_of_its_oxygens_on_Si": 0.07, "share_of_its_oxygens_on_Hf": 0.56}, "Yb": {"effective_coordination_number": 5.16, "oxygen_bond_angstrom": 2.201, "share_of_its_oxygens_on_Si": 0.25, "share_of_its_oxygens_on_Hf": 0.17}}, "Si_O_Si_bridges": 46, "oxygens_on_one_Si": 4, "O_O_bonds": 0}, "structure_from_the_learned_potentials": {"cell_angstrom": [10.5, 10.5, 30.0], "elements": "O Si O O Si O O O O O O O Si Si O O Si Si O O Si O O O O O O Si Si O Si Si O Si Si Si O Si O O O Si Si O O O O O Si Si O O Si Si O O O O O O Si O O O O Si O O O O Si O O O O Hf O O Hf O O O O O O O Hf O O O O O O Hf O O O O Hf O O O Hf Hf O O Hf Hf O O O O O O O O Hf O Hf O Hf Hf O Hf O Hf O Hf O Hf Hf O Hf O O Hf O Hf Hf O O Hf O Hf W O W O O W O O Yb W Yb O O W O O O O O O O O O O O W O O O", "tags": "11101010001001110000010010011111101100010101111100010010000101001011001012222211221111222121212211221211112221111112122212222121211121212221121111111111111111111111111111111", "positions_angstrom": [[2.613, 4.949, 10.396], [2.0, 8.002, 11.747], [10.497, 1.496, 10.138], [10.174, 3.996, 5.053], [4.643, 2.127, 11.037], [6.128, 1.006, 5.531], [5.751, 1.372, 10.111], [4.032, 7.667, 8.154], [0.287, 7.834, 7.369], [8.171, 8.088, 7.719], [2.693, 4.097, 13.143], [9.475, 1.37, 5.444], [5.433, 10.312, 6.425], [3.675, 4.234, 9.38], [9.878, 8.571, 9.694], [8.909, 10.241, 11.446], [9.619, 8.668, 8.119], [2.504, 10.096, 6.687], [2.319, 4.42, 5.432], [2.261, 8.677, 5.885], [0.765, 8.012, 5.824], [7.012, 7.166, 9.761], [1.303, 0.606, 6.314], [10.314, 9.224, 5.214], [8.638, 7.647, 11.828], [5.412, 8.695, 6.108], [7.575, 3.194, 5.355], [2.826, 5.233, 12.034], [4.801, 9.002, 11.74], [3.026, 6.235, 16.379], [7.196, 7.08, 11.354], [8.953, 1.059, 10.501], [10.206, 4.159, 9.651], [4.936, 7.294, 6.85], [5.557, 4.836, 11.374], [10.156, 3.01, 10.789], [6.409, 2.52, 7.657], [6.594, 1.3, 8.719], [6.242, 6.45, 7.297], [3.619, 2.69, 9.897], [8.523, 5.543, 8.277], [9.642, 8.802, 11.275], [10.264, 0.127, 6.098], [8.076, 0.923, 9.17], [0.516, 3.283, 12.059], [3.328, 8.71, 12.415], [6.985, 5.515, 11.722], [3.72, 1.463, 12.231], [9.132, 2.937, 5.762], [0.816, 5.0, 5.685], [6.099, 10.469, 7.908], [2.259, 7.988, 10.139], [6.217, 2.586, 6.032], [9.75, 4.507, 8.151], [1.877, 6.518, 12.345], [9.269, 3.171, 7.366], [0.504, 5.069, 7.283], [4.152, 6.164, 5.974], [0.719, 6.55, 5.121], [4.483, 9.301, 10.172], [3.755, 4.588, 6.204], [5.969, 7.928, 11.945], [2.544, 9.824, 8.279], [3.454, 4.271, 7.768], [0.587, 8.769, 12.023], [7.463, 6.754, 8.29], [5.167, 4.831, 9.762], [8.604, 2.512, 11.186], [3.888, 0.28, 6.284], [4.923, 3.544, 5.706], [3.33, 8.712, 9.172], [9.679, 10.195, 7.561], [3.912, 0.694, 21.274], [2.774, 2.485, 22.927], [0.048, 2.476, 23.122], [4.178, 7.726, 23.417], [2.806, 0.728, 24.878], [8.058, 0.728, 24.878], [10.422, 4.027, 19.5], [3.854, 7.645, 21.224], [0.042, 5.973, 23.126], [8.052, 4.227, 24.893], [5.628, 0.78, 17.43], [5.129, 9.712, 15.244], [9.123, 9.655, 19.344], [7.994, 10.374, 15.923], [9.425, 4.223, 23.417], [2.802, 4.225, 24.887], [0.368, 0.721, 24.937], [1.433, 4.2, 21.008], [2.766, 5.97, 22.93], [5.489, 3.289, 11.819], [8.016, 5.971, 22.932], [7.802, 5.982, 20.678], [8.025, 2.487, 22.932], [0.049, 9.471, 23.118], [6.6, 7.754, 20.956], [6.645, 4.149, 21.069], [1.516, 2.476, 24.509], [8.055, 7.724, 24.882], [1.302, 7.866, 21.123], [5.614, 7.731, 24.947], [5.093, 7.761, 19.517], [10.45, 0.75, 19.601], [9.155, 2.382, 19.361], [9.195, 4.289, 21.231], [4.178, 4.227, 23.417], [6.767, 2.479, 24.514], [5.295, 9.476, 23.125], [6.647, 0.703, 20.805], [9.152, 0.746, 21.314], [0.749, 7.556, 17.558], [9.152, 7.714, 21.277], [3.986, 4.367, 21.093], [1.093, 4.534, 17.658], [0.364, 7.724, 24.942], [6.38, 9.348, 16.829], [5.618, 0.727, 24.939], [9.43, 7.722, 23.414], [5.611, 4.227, 24.946], [7.762, 9.433, 20.785], [4.184, 0.729, 23.413], [2.803, 7.724, 24.884], [6.762, 5.976, 24.517], [5.299, 2.48, 23.124], [7.835, 2.44, 20.818], [5.292, 5.979, 23.131], [2.533, 9.546, 20.837], [2.773, 9.474, 22.929], [2.254, 6.101, 20.945], [10.388, 8.029, 19.567], [1.367, 0.743, 21.152], [1.515, 9.471, 24.509], [5.215, 7.53, 17.414], [8.025, 9.474, 22.93], [2.49, 2.418, 20.835], [0.361, 4.223, 24.943], [9.435, 0.723, 23.412], [6.765, 9.476, 24.511], [4.014, 2.43, 19.478], [4.743, 4.38, 17.995], [1.511, 5.971, 24.513], [1.174, 2.405, 19.273], [5.16, 0.661, 19.423], [1.813, 6.152, 17.722], [6.413, 9.342, 18.97], [8.24, 6.17, 17.339], [10.328, 1.511, 14.664], [10.225, 0.873, 17.43], [9.225, 1.216, 16.014], [3.109, 6.43, 19.057], [3.925, 9.511, 19.332], [6.021, 2.836, 16.661], [4.955, 5.929, 16.101], [1.83, 2.278, 13.254], [8.535, 4.864, 18.79], [4.755, 4.278, 15.481], [5.236, 4.038, 19.692], [7.728, 7.798, 16.642], [8.162, 2.629, 16.32], [4.398, 5.706, 12.095], [5.439, 10.237, 12.589], [6.756, 5.259, 16.663], [1.169, 9.592, 19.282], [5.941, 5.845, 19.562], [5.321, 6.839, 14.726], [0.609, 6.047, 19.563], [2.959, 0.848, 14.592], [8.528, 7.174, 18.982], [4.627, 0.535, 14.089], [5.62, 1.841, 14.696], [9.582, 5.769, 16.373], [6.427, 2.68, 19.12]]}, "structure_after_r2SCAN": {"cell_angstrom": [10.5, 10.5, 30.0], "elements": "O Si O O Si O O O O O O O Si Si O O Si Si O O Si O O O O O O Si Si O Si Si O Si Si Si O Si O O O Si Si O O O O O Si Si O O Si Si O O O O O O Si O O O O Si O O O O Si O O O O Hf O O Hf O O O O O O O Hf O O O O O O Hf O O O O Hf O O O Hf Hf O O Hf Hf O O O O O O O O Hf O Hf O Hf Hf O Hf O Hf O Hf O Hf Hf O Hf O O Hf O Hf Hf O O Hf O Hf W O W O O W O O Yb W Yb O O W O O O O O O O O O O O W O O O", "tags": "11101010001001110000010010011111101100010101111100010010000101001011001012222211221111222121212211221211112221111112122212222121211121212221121111111111111111111111111111111", "positions_angstrom": [[2.614, 4.965, 10.407], [2.003, 8.037, 11.744], [10.535, 1.569, 10.174], [10.174, 3.996, 5.053], [4.686, 2.19, 10.998], [6.128, 1.006, 5.531], [5.772, 1.383, 10.118], [4.032, 7.667, 8.154], [0.287, 7.834, 7.369], [8.171, 8.088, 7.719], [2.777, 4.177, 13.173], [9.475, 1.37, 5.444], [5.433, 10.312, 6.425], [3.675, 4.275, 9.37], [9.872, 8.589, 9.699], [8.951, 10.303, 11.446], [9.619, 8.668, 8.119], [2.504, 10.096, 6.687], [2.319, 4.42, 5.432], [2.261, 8.677, 5.885], [0.765, 8.012, 5.824], [7.02, 7.178, 9.758], [1.303, 0.606, 6.314], [10.314, 9.224, 5.214], [8.62, 7.718, 11.841], [5.412, 8.695, 6.108], [7.575, 3.194, 5.355], [2.836, 5.292, 12.031], [4.787, 9.075, 11.725], [3.304, 6.687, 16.076], [7.19, 7.14, 11.349], [8.984, 1.12, 10.502], [10.206, 4.205, 9.651], [4.936, 7.294, 6.85], [5.562, 4.91, 11.36], [10.173, 3.088, 10.804], [6.409, 2.52, 7.657], [6.594, 1.3, 8.719], [6.242, 6.45, 7.297], [3.643, 2.724, 9.878], [8.523, 5.543, 8.277], [9.646, 8.844, 11.272], [10.264, 0.127, 6.098], [8.09, 0.976, 9.184], [0.551, 3.455, 12.036], [3.318, 8.776, 12.415], [6.984, 5.581, 11.75], [3.778, 1.54, 12.214], [9.132, 2.937, 5.762], [0.816, 5.0, 5.685], [6.099, 10.469, 7.908], [2.276, 7.98, 10.144], [6.217, 2.586, 6.032], [9.75, 4.507, 8.151], [1.873, 6.559, 12.359], [9.269, 3.171, 7.366], [0.504, 5.069, 7.283], [4.152, 6.164, 5.974], [0.719, 6.55, 5.121], [4.45, 9.369, 10.164], [3.755, 4.588, 6.204], [5.949, 7.995, 11.885], [2.544, 9.824, 8.279], [3.454, 4.271, 7.768], [0.594, 8.812, 12.018], [7.463, 6.754, 8.29], [5.161, 4.888, 9.753], [8.636, 2.561, 11.217], [3.888, 0.28, 6.284], [4.923, 3.544, 5.706], [3.332, 8.718, 9.165], [9.679, 10.195, 7.561], [4.221, 1.145, 20.99], [3.088, 2.958, 22.623], [0.362, 2.949, 22.818], [4.492, 8.199, 23.113], [3.12, 1.2, 24.574], [8.372, 1.201, 24.575], [10.758, 4.48, 19.215], [4.156, 8.095, 20.95], [0.356, 6.446, 22.822], [8.366, 4.7, 24.589], [5.966, 1.195, 17.2], [5.243, 9.98, 15.196], [9.432, 10.108, 19.096], [8.21, 10.674, 15.661], [9.739, 4.696, 23.114], [3.116, 4.698, 24.584], [0.681, 1.194, 24.633], [1.755, 4.648, 20.711], [3.079, 6.443, 22.626], [5.518, 3.354, 11.78], [8.329, 6.444, 22.628], [8.135, 6.445, 20.402], [8.338, 2.96, 22.628], [0.362, 9.944, 22.814], [6.914, 8.201, 20.71], [6.961, 4.595, 20.797], [1.829, 2.948, 24.206], [8.368, 8.197, 24.579], [1.61, 8.33, 20.836], [5.927, 8.204, 24.643], [5.407, 8.188, 19.281], [10.76, 1.205, 19.334], [9.488, 2.851, 19.091], [9.517, 4.757, 20.952], [4.492, 4.7, 23.113], [7.08, 2.952, 24.21], [5.608, 9.948, 22.822], [6.982, 1.176, 20.48], [9.467, 1.225, 21.03], [1.001, 8.022, 17.289], [9.461, 8.184, 20.999], [4.291, 4.843, 20.81], [1.39, 4.98, 17.404], [0.677, 8.197, 24.638], [6.62, 9.711, 16.613], [5.932, 1.2, 24.636], [9.744, 8.195, 23.11], [5.925, 4.7, 24.642], [8.061, 9.875, 20.504], [4.498, 1.202, 23.11], [3.116, 8.197, 24.581], [7.076, 6.449, 24.214], [5.613, 2.953, 22.82], [8.156, 2.907, 20.522], [5.605, 6.452, 22.827], [2.832, 9.998, 20.544], [3.086, 9.947, 22.625], [2.544, 6.56, 20.66], [10.688, 8.484, 19.286], [1.688, 1.201, 20.872], [1.828, 9.944, 24.206], [5.507, 7.904, 17.214], [8.338, 9.947, 22.626], [2.806, 2.869, 20.539], [0.674, 4.696, 24.64], [9.749, 1.196, 23.108], [7.078, 9.949, 24.208], [4.361, 2.868, 19.222], [4.944, 4.911, 17.754], [1.824, 6.444, 24.21], [1.497, 2.841, 18.991], [5.474, 1.09, 19.149], [2.093, 6.622, 17.431], [6.708, 9.757, 18.736], [8.54, 6.566, 17.068], [10.532, 1.694, 14.394], [10.443, 1.276, 17.194], [9.424, 1.516, 15.761], [3.378, 6.911, 18.782], [4.246, 9.948, 19.073], [6.283, 3.228, 16.356], [5.244, 6.324, 15.88], [1.87, 2.371, 13.16], [8.885, 5.305, 18.534], [5.061, 4.671, 15.222], [5.552, 4.501, 19.405], [7.991, 8.19, 16.412], [8.392, 2.972, 15.986], [4.402, 5.788, 12.072], [5.459, 10.303, 12.566], [7.044, 5.61, 16.443], [1.469, 10.053, 19.012], [6.309, 6.297, 19.289], [5.708, 7.251, 14.533], [0.908, 6.505, 19.304], [3.06, 1.086, 14.619], [8.844, 7.611, 18.732], [4.698, 0.773, 13.999], [5.744, 2.094, 14.535], [9.862, 6.173, 16.055], [6.761, 3.18, 18.787]]}, "run_times": ["melt and quench of 2 cells with the learned potential PET-MAD, 64 runs (173 atoms): 2,274 to 6,916 s each on 4 vCPUs (AMD EPYC, Intel Xeon).", "r²SCAN relaxation in VASP, 128 runs (173 atoms): 1,358 to 14,206 s each on 16 vCPUs (AMD EPYC, Intel Xeon).", "HSE06 single point in VASP, 4 runs (173 atoms): 2,264 to 3,886 s each on 16 vCPUs (AMD EPYC, Intel Xeon)."]}